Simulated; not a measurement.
{"formula": "Co2ZrIn", "space_group": "Fm-3m", "property": "relaxed structure and formation energy", "method": {"name": "r²SCAN", "program": "dft", "known_error": "On magnetic metals in our tests, it missed measured formation enthalpies by 0.08 eV per atom and volumes by 2% on average. Its competing phases and elements may have used one too. Put on one zero, their energies agreed within 0.13 meV per atom in nine of ten, but about one magnetic run in fifty ended in another state."}, "notes": ["A learned potential took the relaxation's first steps, and DFT finished it. No distortion of lower symmetry was looked for, except any that an order of spins or orbitals brings, so the crystal may be unstable against one.", "The hull is built from a list of measured and predicted phases of these elements, in the same method. Most of those were relaxed by a learned potential and then loosely by DFT, which in a few left the potential's cell as it was.", "In our tests the cohesive energies of 22 transition metals missed by 0.4 eV per atom on average, and a compound carries its elements' errors in proportion.", "The states at the Fermi level are averaged over about 0.1 eV.", "Our list of phases has no other structure of this formula, so none was compared.", "The relaxed crystal is itself among the listed phases, one from the Materials Project.", "r²SCAN puts the magnetic metals Cr, Fe and Co too low in energy beside many of their compounds, so one that has been made can seem unstable, most of all where that element is among its competing phases. In our tests, the formation energies of CoSb, Co₂P, Zr₂Co, HfCo₂, FeGe, FeSi and Cr₃Si lay about 0.1 to 0.2 eV per atom above measured ones, but those of Pt's alloys with Cr or Fe (CrPt₃, FePt, FePt₃ and Fe₃Pt) lay about as far below.", "r²SCAN can give a metal moments that are too large, or that the real one lacks, and can choose the wrong order."], "caution": "Some of these results are doubtful; see the notes after them.", "values": {"formation_energy_eV_per_atom": -0.304, "energy_above_hull_meV_per_atom": 0, "cohesive_energy_eV_per_atom": 4.69, "band_gap_eV": 0.0, "states_at_fermi_level_per_eV_per_atom": 0.28, "unenhanced_sommerfeld_coefficient_mJ_per_K2_per_mol_of_atoms": 0.65, "density_g_per_cm3": 8.61, "volume_Å3_per_atom": 15.62, "magnetic_order": "antiferromagnetic", "kind_of_order_is_decided_in_this_method": true, "net_moment_μB_per_formula_unit": 0.0, "dimensions_of_bonding": 3, "is_polar": false, "nearest_neighbours_Å": {"Co–In": 2.73, "Co–Zr": 2.73}, "neighbours": {"Co": "4 In at 2.73 Å, 4 Zr at 2.73 Å and 6 Co at 3.15 Å", "Zr": "8 Co at 2.73 Å and 6 In at 3.15 Å", "In": "8 Co at 2.73 Å and 6 Zr at 3.15 Å"}, "lowest_mixture_of_other_formulas": [{"formula": "Zr4Co2In5", "space_group": "P2/m", "share_of_atoms": 0.55, "formation_energy_eV_per_atom": -0.404, "structure_is_from": "the Materials Project"}, {"formula": "Zr6Co23", "space_group": "Fm-3m", "share_of_atoms": 0.242, "formation_energy_eV_per_atom": -0.195, "structure_is_from": "the Materials Project"}, {"formula": "Co", "share_of_atoms": 0.208}], "energy_above_that_mixture_meV_per_atom": -34}, "structure": {"cell": {"a": 6.3}, "sites": [["Co", "8c", 0.25, 0.25, 0.25], ["Zr", "4a", 0, 0, 0], ["In", "4b", 0.5, 0.5, 0.5]], "relaxed_in": "r²SCAN", "before_relaxation": {"source": "a calculated one from the Open Quantum Materials Database", "space_group": "Fm-3m", "cell": {"a": 6.277}, "sites": [["Co", "8c", 0.25, 0.25, 0.25], ["Zr", "4a", 0, 0, 0], ["In", "4b", 0.5, 0.5, 0.5]]}}, "notes_on_the_results": {"notes": ["The formation energy is relative to ferromagnetic fcc Co (lower in r²SCAN than its usual form), ω-Zr (lower in r²SCAN than its usual form) and tetragonal In.", "In its magnetic order, a distortion strains the crystal by up to 1.9%, which is averaged out in the structure that is given.", "Its electrons could fill whole bands, but these overlap the next by at least 1.88 eV."]}, "run_times": {"relaxation_and_ground_state": ["The learned potential PET-OMat, first guess at the structure, which DFT may not use (4 atoms): 13 s on 4 vCPUs (AMD EPYC).", "r²SCAN single point, 12 runs: from 4 s (4 atoms, 5×5×5 k-mesh, spin-polarised) to 36 s (8 atoms, 720 k-points, spin-polarised) on 4 vCPUs (AMD EPYC), summing to 2.6 min.", "r²SCAN relaxation, 2 runs (4 atoms, 9×9×9 k-mesh, spin-polarised, 4 steps): 11 to 12 s each on 4 vCPUs (AMD EPYC).", "r²SCAN relaxation, 3 runs (spin-polarised): from 9 s (8 atoms, 294 k-points, 5 steps) to 12 s (4 atoms, 15×15×15 k-mesh, 4 steps) on 16 vCPUs (AMD EPYC), summing to 32 s.", "r²SCAN single point with band energies (8 atoms, 720 k-points, bands at 186 k-points, spin-polarised): 14 s on 16 vCPUs (AMD EPYC).", "Together these used 25 vCPU-minutes."]}}